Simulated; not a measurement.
{"formula": "Cs3Ge2Cl7", "space_group": "I4/mmm", "property": "relaxed structure and formation energy", "method": {"name": "r²SCAN+rVV10", "program": "dft"}, "notes": ["A learned potential took the relaxation's first steps, and DFT finished it. No distortion of lower symmetry was looked for, except any that an order of spins or orbitals brings, so the crystal may be unstable against one.", "The hull is built from a list of measured and predicted phases of these elements, in the same method. Most of those were relaxed by a learned potential and then loosely by DFT, which in a few left the potential's cell as it was.", "A label such as Cs1 counts that element's sites, in the structure's order.", "The formation energy is relative to bcc Cs, diamond Ge and Cl₂ molecules.", "Our list of phases has no other structure of this formula, so none was compared.", "The gap of a halide in r²SCAN+rVV10 is typically 25 to 35% too narrow, by our tests."], "values": {"formation_energy_eV_per_atom": -1.704, "energy_above_hull_meV_per_atom": 18, "cohesive_energy_eV_per_atom": 3.34, "band_gap_eV": 1.36, "gap_is_direct": true, "least_direct_gap_eV": 1.36, "density_g_per_cm3": 3.51, "volume_Å3_per_atom": 31.25, "magnetic_order": "none", "dimensions_of_bonding": 3, "is_polar": false, "nearest_neighbours_Å": {"Ge–Cl": 2.61, "Cs–Cl": 3.44}, "neighbours": {"Cs1": "12 Cl at 3.70 Å [CsCl₁₂ cuboctahedron]", "Cs2": "9 Cl (1 at 3.44, 4 at 3.54 and 4 at 3.71 Å)", "Ge": "6 Cl (5 at 2.61 and 1 at 2.67 Å) [GeCl₆ octahedron]", "Cl1": "2 Ge at 2.67 Å (180° apart) and 4 Cs at 3.70 Å", "Cl2": "1 Ge at 2.61 Å and 5 Cs (1 at 3.44 and 4 at 3.71 Å)", "Cl3": "2 Ge at 2.61 Å (178° apart) and 4 Cs (2 at 3.54 and 2 at 3.70 Å)"}, "lowest_mixture_of_other_formulas": [{"formula": "CsGeCl3", "space_group": "R3m", "share_of_atoms": 0.833, "formation_energy_eV_per_atom": -1.599, "structure_is_from": "the Materials Project"}, {"formula": "CsCl", "space_group": "Pm-3m", "share_of_atoms": 0.167, "formation_energy_eV_per_atom": -2.341, "structure_is_from": "the Materials Project"}], "energy_above_that_mixture_meV_per_atom": 18}, "structure": {"cell": {"a": 5.226, "c": 27.457}, "sites": [["Cs", "2a", 0, 0, 0], ["Cs", "4e", 0, 0, 0.1822], ["Ge", "4e", 0, 0, 0.4027], ["Cl", "2b", 0, 0, 0.5], ["Cl", "4e", 0, 0, 0.3075], ["Cl", "8g", 0, 0.5, 0.0953]], "relaxed_in": "r²SCAN+rVV10", "before_relaxation": {"source": "a calculated one from the Alexandria database", "space_group": "I4/mmm", "cell": {"a": 5.35, "c": 28.026}, "sites": [["Cs", "2a", 0, 0, 0], ["Cs", "4e", 0, 0, 0.1823], ["Ge", "4e", 0, 0, 0.4024], ["Cl", "2b", 0, 0, 0.5], ["Cl", "4e", 0, 0, 0.3087], ["Cl", "8g", 0, 0.5, 0.0962]]}}, "notes_on_the_results": {"notes": ["Through its 6 Cl, Ge shares corners with 5 Ge (Ge–Cl–Ge 178 to 180°). That count leaves out Cs.", "The relaxed crystal is itself among the listed phases, one from Alexandria.", "No moments survive from a start with parallel spins.", "The band gap is direct, at the zone-boundary point k = (0.5, 0.5, 0). Here k is in the reciprocal axes of the conventional cell."], "on_the_method": {"known_error": "On compounds with a large volume per atom in our tests, it missed measured formation enthalpies by 0.06 eV per atom and volumes by 1.7% on average. Its competing phases and elements may have used any of our builds. Put on one zero, their energies agreed within 0.13 meV per atom in nine of ten, but about one magnetic run in fifty ended in another state."}}, "run_times": {"relaxation_and_ground_state": ["The learned potential PET-MAD, first guess at the structure, which DFT may not use (12 atoms): 10 s on 4 vCPUs (Intel Xeon).", "r²SCAN+rVV10 single point, 2 runs (12 atoms): 12 s (25 k-points, spin-polarised) and 14 s (100 k-points) on 4 vCPUs (Intel Xeon).", "r²SCAN+rVV10 relaxation (12 atoms, 25 k-points, 6 steps): 18 s on 4 vCPUs (Intel Xeon).", "r²SCAN+rVV10 single point with band energies, 4 runs (12 atoms, 25 k-points): from 9 s (bands at 5 k-points) to 17 s (bands at 29 k-points) on 4 vCPUs (Intel Xeon), summing to 48 s.", "Together these used 6.8 vCPU-minutes."]}}